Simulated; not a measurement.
{"formula": "SrAl4O7", "space_group": "Pmn2_1", "property": "lattice thermal conductivity", "of": {"temperature_K": 600}, "method": {"name": "the phonons' Boltzmann equation with three-phonon, four-phonon and isotope scattering, and wave-like tunnelling between branches, on forces from r²SCAN", "program": "The DFT code, phono3py 4.13 and FourPhonon 1.3, with our own scripts for the force constants", "known_error": "In our tests near 300 K, some in PBEsol, crystals that were too anharmonic for this method or had imaginary modes came out at 0.3 to 4 times the measured value."}, "notes": ["The crystal is taken as perfectly ordered, and any mixing of its elements on one kind of site, as in a solid solution, would usually lower the conductivity, and greatly if their masses differ widely.", "An element's sites are numbered in the order in which the structure lists them.", "Wavevectors q are in the reciprocal axes of the conventional cell.", "The remaining notes are on the crystal's structure and ground state.", "The gap in r²SCAN is typically 20 to 30% too narrow, by our tests."], "caution": "Some of these results are doubtful; see the notes after them.", "values": {"conductivity_W_per_m_K": null}, "structure": {"cell": {"a": 12.759, "b": 5.13, "c": 4.879}, "sites": [["Sr", "2a", 0, 0.1382, 0], ["Al", "4b", 0.1186, 0.6739, 0.4429], ["Al", "4b", 0.249, 0.1751, 0.4315], ["O", "2a", 0, 0.794, 0.327], ["O", "4b", 0.1312, 0.7431, 0.7907], ["O", "4b", 0.1349, 0.3459, 0.3608], ["O", "4b", 0.2235, 0.8589, 0.2882]], "relaxed_in": "r²SCAN", "starting_structure": "a calculated one from the Alexandria database"}, "ground_state": {"method": "r²SCAN", "program": "dft", "energy_above_hull_meV_per_atom": 81, "magnetic_order": "none"}, "notes_on_the_results": {"notes": ["The conductivity isn't settled, since at 600 K the calculated widths of its phonons are on average 9.2% of their frequencies, and we trust this perturbation theory only up to 8%. Without four-phonon scattering, whose calculated rates are unsure once they are so high, the mean width would be 5.7%. The fitted force constants give no imaginary phonon.", "The solution itself came to 1.59 W/(m K), as a mean over directions. That and the figures below may be far off, and count as no values. In our tests, crystals that were too anharmonic mostly came out at 0.4 to 0.9 times their measured conductivities, but CuI at 4 times. The force constants were fitted to the forces in 70 randomly displaced supercells, with Born charges found by perturbation theory with r²SCAN.", "By direction, the solution came to 1.18 W/(m K) along a, 1.71 along b and 1.90 along c.", "The heat capacity is 2.75 MJ/(m³ K). In displacements as large as classical thermal motion's, the cubic forces are 20% of the harmonic ones. The strongest bonds set that figure, which says little of a loosely held atom. Over all the modes, most of which carry little heat, the phonons' widths are on average 9.2% of their frequencies, and would be 5.7% without four-phonon scattering. Four-phonon collisions make 21% of the scattering of those that carry the heat.", "Half of the heat is carried by phonons below 343 cm⁻¹, and nine tenths below 668, in a spectrum that reaches 975. Half is carried by free paths of over 0.94 nm, in modes that hold 13% of the heat capacity. Half is carried by phonons that are faster than 2.0 km/s, and half by those that live longer than 0.48 ps. These medians follow whichever modes still carry the heat, so more scattering can raise them.", "By frequency, in steps of 100 cm⁻¹ from zero, the shares of the heat are 11, 10, 20, 21, 15, 10, 4 and 5%, with 4% above 800. By branch, counted from the lowest at each wavevector, the first 6 carry 2, 4, 2, 1, 1 and 1%, and the other 66 together 90%.", "These are the 8 modes with the largest shares of the heat on this mesh of 243 wavevectors, each with its number of equivalent wavevectors, its frequency, speed and lifetime, and their joint share: branch 2 at q = (1/3, 1/9, 0), ×4, 40 cm⁻¹, 3.4 km/s, 2.5 ps, 1.3%; branch 3 at q = (0, 1/9, 0), ×2, 38 cm⁻¹, 4.8 km/s, 1.2 ps, 0.6%; branch 3 at q = (0, 0, 1/9), ×2, 48 cm⁻¹, 4.7 km/s, 1.0 ps, 0.5%; branch 2 at q = (0, 1/9, 0), ×2, 22 cm⁻¹, 2.9 km/s, 2.7 ps, 0.5%; branch 2 at q = (1/3, 1/9, 1/9), ×8, 47 cm⁻¹, 2.8 km/s, 0.79 ps, 0.5%; branch 17 at q = (1/3, 4/9, 1/3), ×8, 201 cm⁻¹, 3.5 km/s, 0.55 ps, 0.4%; branch 41 at q = (1/3, 1/3, 2/9), ×8, 475 cm⁻¹, 4.0 km/s, 0.41 ps, 0.4%; branch 41 at q = (1/3, 2/9, 2/9), ×8, 456 cm⁻¹, 3.9 km/s, 0.39 ps, 0.3%. The modes nearest Γ also stand for the longer waves that the mesh misses, so their shares, and those of the lowest frequencies, depend on the mesh. The four-phonon rates are sampled at random, so the lifetime and share of a mode that is scattered mostly that way can be far off.", "It would be 15% higher without four-phonon scattering, the same with one isotope of each element, and the same by relaxation times, which treat every collision as resisting the flow. Tunnelling between modes gives 51% of it, or 0.81 W/(m K), which is left out of the shares of the heat above. In grains of 100 nm, whose walls scatter every phonon, it is 1.59 W/(m K), or 100% as much. That includes 0.81 W/(m K) of tunnelling, which was calculated again with the walls' scattering added to the modes' widths. Of the heat in those grains, tunnelling aside, half is carried below 344 cm⁻¹ and nine tenths below 669, and the lowest three branches carry 7%. With tunnelling, the conductivity within such a grain is 1.18 W/(m K) along a, 1.70 along b and 1.88 along c. Tunnelling isn't calculated again for the mean values without four-phonon scattering and with one isotope of each element, but is held at 0.81 W/(m K).", "By the fitted force constants, the lowest optical mode at Γ is 51 cm⁻¹, with 90% of its kinetic energy on Sr; and the lowest mode of the waves that double the cell, at q = (1/2, 0, 0), is 35 cm⁻¹, moving the atoms mostly along b, with 43% of its kinetic energy on Sr, 30% on O and 27% on Al (14% on Al2 and 13% on Al1). Under 40 cm⁻¹ the fit can be off by tens of cm⁻¹, and can hide a weak instability. A mode can be low because its atoms are heavy, so these shares needn't show which atom is held most loosely.", "At 600 K its phonons are strongly damped. Heat then also shifts their frequencies, which is left out, and can change the value by a third or more.", "A separate calculation of its harmonic spectrum, by frozen waves, found no imaginary mode at its own wavevectors.", "The remaining notes are on the crystal's structure and ground state.", "Another structure of this formula, a measured one (COD 9007445) in space group C2/c, lies 68 meV per atom below the crystal."]}, "run_times": {"this_property": ["Drawing of randomly displaced supercells: 2 s on 4 vCPUs (AMD EPYC).", "r²SCAN single point, 72 runs: from 6 s (72 atoms, 4 k-points) to 23 s (120 atoms, 2×2×2 k-mesh) on 16 vCPUs (AMD EPYC), summing to 13 min.", "r²SCAN single point, 2 runs (72 atoms, 3 k-points): 15 to 16 s each on 4 vCPUs (AMD EPYC).", "r²SCAN DFPT permittivity and Born charges with their ground state (24 atoms, 32 k-points, further k-points of its own for the field's response): 29 s on 16 vCPUs (AMD EPYC).", "phono3py and FourPhonon, phonon Boltzmann transport with three-phonon scattering and randomly sampled four-phonon processes, after a fit of force constants to given forces (24 atoms, 243 three-phonon q-points): 9.4 min on 16 vCPUs (Intel Xeon).", "Together these used 6.2 vCPU-hours."]}}